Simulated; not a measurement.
{"formula": "Pt9Zn2Sb", "space_group": "P4/mmm", "property": "plasma frequency and Fermi velocity", "method": {"name": "r²SCAN", "program": "The DFT code and BoltzTraP2 26.3.1", "known_error": "In our tests on 28 metals, its plasma frequencies missed the measured ones by 13% in the median and were mostly too high, most of all in the magnets Fe and FeSn, at 1.7 and 2.6 times the measured."}, "notes": ["BoltzTraP2 interpolated the bands from 300 irreducible k-points. The sums over the Fermi surface are at 300 K, without spin–orbit coupling. The plasma frequency is Drude's, unscreened. All electrons are taken to have one mean free path λ, which isn't calculated. Correlations that make electrons heavier are left out."], "values": {"plasma_frequency_eV": 3.69, "rms_fermi_velocity_1e5_m_per_s": 3.72, "resistivity_times_mean_free_path_1e-16_ohm_m2": 14.4, "lowest_plasma_frequency_eV": 2.7, "highest_plasma_frequency_eV": 4.1, "resistivity_times_mean_free_path_along_best_axis_1e-16_ohm_m2": 11.7, "resistivity_times_mean_free_path_along_worst_axis_1e-16_ohm_m2": 27.2}, "structure": {"cell": {"a": 3.933, "c": 11.911}, "sites": [["Pt", "1a", 0, 0, 0], ["Pt", "2e", 0, 0.5, 0.5], ["Pt", "2g", 0, 0, 0.3384], ["Pt", "4i", 0, 0.5, 0.1772], ["Zn", "2h", 0.5, 0.5, 0.3411], ["Sb", "1c", 0.5, 0.5, 0]], "relaxed_in": "r²SCAN", "starting_structure": "a calculated one from the Alexandria database"}, "ground_state": {"method": "r²SCAN", "program": "dft", "energy_above_hull_meV_per_atom": 17, "magnetic_order": "none"}, "notes_on_the_results": {"notes": ["The plasma frequency is 4.10 eV in the ab plane and 2.70 along c, with a root mean square of 3.69. On their own k-mesh, these sums have 0.58 states per eV and atom at the Fermi level.", "The resistivity times λ is 11.7 × 10⁻¹⁶ Ω m² in the ab plane and 27.2 along c, with a harmonic mean of 14.4."]}, "run_times": {"this_property": ["r²SCAN single point with band energies (12 atoms, 256 k-points, bands at 56 k-points): 19 s on 4 vCPUs (AMD EPYC).", "r²SCAN single point with band energies, 4 runs (12 atoms, 256 k-points): from 10 s (bands at 126 k-points) to 22 s (bands at 320 k-points) on 16 vCPUs (AMD EPYC), summing to 68 s.", "BoltzTraP2, band interpolation and Boltzmann transport, 3 runs (12 atoms, 9 bands): from 3 s (56 irreducible k-points) to 3 s (300 irreducible k-points) on 4 vCPUs (AMD EPYC), summing to 9 s.", "Together these used 20 vCPU-minutes."]}}